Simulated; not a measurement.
{"conductor": "Co (hcp)", "space_group": "P6_3/mmc (194)", "shape": "a free-standing (10-10) film with both faces ending in Co that, as cut, lies 0.71 Å above the next layer", "atoms_in_the_bare_cut's_repeat": "Co6", "nominal_thickness_nm_at_PBEsol's_lattice": 0.64, "series": ["The (10-10) films of Co (hcp) with both faces ending in Co that, as cut, lies 0.71 Å above the next layer", "Conductors' bare films of about 0.7 nm in thickness"], "about": "The ballistic conductance counts the channels that are open along the current, with the atoms at rest. It's the most that this perfect periodic structure could pass, with ideal contacts, and isn't a resistivity: a real line conducts far less once it's longer than a mean free path, and roughness can scatter its surface's states most.", "method": "Plane-wave PAW DFT in VASP, in PBEsol, r²SCAN and RPBE, at 450 eV, with the datasets Co, about 15 Å of vacuum and no dipole correction. The structure is PBEsol's, and in r²SCAN and RPBE it's scaled evenly to that method's own bulk volume, without being relaxed again. The self-consistent run, which gives the work function, has a Gaussian smearing of 0.06 eV, and k-points that span 60 Å or more. In its fixed potential we took the bands and their slopes at 1996 k-points in PBEsol, on a mesh that is 3 times as fine near the Fermi level. Our own script then continued each level linearly across its cell of that mesh, found the chemical potential at 300 K, and averaged the number of open channels over the electrons' energies. The bulk's values are calculated likewise, along the same direction. The nominal thickness is that of a layer that holds the conductor's atoms at the bulk's mean volume for an atom. The excess energy is at 0 K, over as much of the bulk crystal as its atoms make. 1 fΩ m² is 10⁻¹⁵ Ω m², and one quantum is 77.5 µS.", "structure_found_by": "It's a flat cut through the crystal. It keeps PBEsol's bulk lattice along its plane, in the shortest repeat. PBEsol relaxed all its atoms, both as cut and from a shaken start with no symmetry. The shaken one ended no lower, to within 4 meV, so PBEsol then relaxed the other. Longer repeats and other packings weren't searched, so it needn't be the lowest form, and a real film might reconstruct or break up. PBEsol's relaxation has 0.1 eV of smearing, and k-points that span 40 Å or more. With those it also tried a start with parallel moments and one with mixed signs. As in the bulk, it was relaxed with moments, and the lowest state was kept. The other methods start from its moments. Each method's final run also started from larger moments, whose state is taken, with no further relaxation, if it's over 3 meV lower. Another magnetic order may be lower still.", "tests": "Our sums gave free electrons' exact conductance within 1% in one, two and three dimensions, but they can miscount at a node or a small gap, usually upwards, unless the mesh there is very fine. Several metals' bulk conductances are within about 1% of those that a second code, our DFT code, gave by another method, and CoSi's and CuAl2's within 3%. A finer mesh moved most tested bulks' by at most about 1%. In seven films, of Cu, Ru, Mo, NiAl, MoP, CoSi and NbAs, a cutoff of 600 eV, 5 Å more vacuum, denser k-points or a finer mesh for the bands moved r²SCAN's conductance by at most 1.1%, its excess energy by 0.4% and its work function by 0.03 eV (0.7%). ", "lab_check": "The conductance hasn't been checked against measurements. The work functions missed our check, on 24 clean faces of ten elements, in films of 1.5 nm or more, against Derry, Kern and Worth's recommended values (as arXiv:1902.07811 quotes them). On average r²SCAN's were 0.28 eV (5.9%) off, PBEsol's 0.20 eV (4.2%) and RPBE's 0.41 eV (8.7%), mostly too low, where our mark was 5%. Their changes between faces were 38 to 43% off, against a mark of 35%, though about 89% had the right sign.", "results": {"PBEsol": {"ballistic_conductance_along": {"[1-210]": {"in_quanta_of_2e2_over_h_per_nm_of_width": 10.2, "per_area_of_the_cross_section_per_fOhm_m2": 1.24, "the_bulk's_per_fOhm_m2": 1.12, "over_the_bulk's": 1.11, "quanta_with_the_chemical_potential_shifted_by_eV": {"-0.2": 11.0, "-0.1": 10.7, "+0.1": 10.3, "+0.2": 11.8}, "percent_in_the_up_spin": 45, "conductivity_over_the_bulk's_if_all_states_had_one_lifetime": 1.24}, "[0001]": {"in_quanta_of_2e2_over_h_per_nm_of_width": 7.44, "per_area_of_the_cross_section_per_fOhm_m2": 0.905, "the_bulk's_per_fOhm_m2": 1.39, "over_the_bulk's": 0.652, "quanta_with_the_chemical_potential_shifted_by_eV": {"-0.2": 8.34, "-0.1": 8.04, "+0.1": 7.58, "+0.2": 9.55}, "percent_in_the_up_spin": 43, "conductivity_over_the_bulk's_if_all_states_had_one_lifetime": 0.593}}, "density_of_states_at_the_chemical_potential_per_eV_and_atom_of_the_conductor": 0.828, "the_bulk's_density_of_states": 0.832, "work_function_eV": 4.84, "excess_energy_eV_per_atom": 0.545, "excess_energy_per_nominal_surface_J_m2": 2.69, "moments_in_the_atoms'_spheres_muB": {"least": 1.62, "most": 1.76, "sum": 10.02}}, "r²SCAN": {"lengths_scaled_by": 1.0093, "ballistic_conductance_along": {"[1-210]": {"in_quanta_of_2e2_over_h_per_nm_of_width": 10.7, "per_area_of_the_cross_section_per_fOhm_m2": 1.28, "the_bulk's_per_fOhm_m2": 1.06, "over_the_bulk's": 1.21, "quanta_with_the_chemical_potential_shifted_by_eV": {"-0.2": 10.6, "-0.1": 10.1, "+0.1": 10.1, "+0.2": 11.2}, "percent_in_the_up_spin": 47, "conductivity_over_the_bulk's_if_all_states_had_one_lifetime": 1.2}, "[0001]": {"in_quanta_of_2e2_over_h_per_nm_of_width": 7.5, "per_area_of_the_cross_section_per_fOhm_m2": 0.903, "the_bulk's_per_fOhm_m2": 1.37, "over_the_bulk's": 0.661, "quanta_with_the_chemical_potential_shifted_by_eV": {"-0.2": 8.08, "-0.1": 7.07, "+0.1": 7.27, "+0.2": 8.17}, "percent_in_the_up_spin": 51, "conductivity_over_the_bulk's_if_all_states_had_one_lifetime": 0.71}}, "density_of_states_at_the_chemical_potential_per_eV_and_atom_of_the_conductor": 0.845, "the_bulk's_density_of_states": 0.786, "work_function_eV": 4.71, "excess_energy_eV_per_atom": 0.485, "excess_energy_per_nominal_surface_J_m2": 2.35, "moments_in_the_atoms'_spheres_muB": {"least": 1.84, "most": 1.97, "sum": 11.3}}, "RPBE": {"lengths_scaled_by": 1.0247, "ballistic_conductance_along": {"[1-210]": {"in_quanta_of_2e2_over_h_per_nm_of_width": 10.1, "per_area_of_the_cross_section_per_fOhm_m2": 1.2, "the_bulk's_per_fOhm_m2": 1.07, "over_the_bulk's": 1.12, "quanta_with_the_chemical_potential_shifted_by_eV": {"-0.2": 11.0, "-0.1": 10.4, "+0.1": 9.99, "+0.2": 11.4}, "percent_in_the_up_spin": 46, "conductivity_over_the_bulk's_if_all_states_had_one_lifetime": 1.21}, "[0001]": {"in_quanta_of_2e2_over_h_per_nm_of_width": 7.6, "per_area_of_the_cross_section_per_fOhm_m2": 0.901, "the_bulk's_per_fOhm_m2": 1.34, "over_the_bulk's": 0.675, "quanta_with_the_chemical_potential_shifted_by_eV": {"-0.2": 8.69, "-0.1": 7.67, "+0.1": 7.54, "+0.2": 9.08}, "percent_in_the_up_spin": 47, "conductivity_over_the_bulk's_if_all_states_had_one_lifetime": 0.669}}, "density_of_states_at_the_chemical_potential_per_eV_and_atom_of_the_conductor": 0.924, "the_bulk's_density_of_states": 0.903, "work_function_eV": 4.51, "excess_energy_eV_per_atom": 0.427, "excess_energy_per_nominal_surface_J_m2": 2.01, "moments_in_the_atoms'_spheres_muB": {"least": 1.7, "most": 1.82, "sum": 10.44}}}, "agreement_on_the_conductance_per_area": {"[1-210]": {"range_across_methods_as_percent_of_their_mean": 7, "it_is": "above the bulk's in every method"}, "[0001]": {"range_across_methods_as_percent_of_their_mean": 0, "it_is": "below the bulk's in every method"}}, "inside_the_film": {"about": "In PBEsol. The shares of the conductance along [1-210] weigh each state by its projections on the atoms' spheres, which favour d orbitals.", "layers": 6, "spacings_of_the_top_layers_in_the_bulk_and_here_A": [[0.708, 0.607], [1.417, 1.446], [0.708, 0.689]], "percent_of_the_conductance_by_layer_from_the_top": [["Co", 18.1], ["Co", 15.9], ["Co", 16.0], ["Co", 16.0], ["Co", 15.9], ["Co", 18.1]]}, "structure_in_PBEsol": {"repeat_A": [[2.454, 0.0, 0.0], [0.0, 3.9624, 0.0]], "currents'_directions": {"[1-210]": [1.0, 0.0, 0.0], "[0001]": [0.0, 1.0, 0.0]}, "atoms_A": [["Co", 1.227, 4.953, 7.603], ["Co", 0.0, 2.972, 8.209], ["Co", 0.0, 4.953, 9.655], ["Co", 1.227, 2.972, 10.345], ["Co", 1.227, 4.953, 11.791], ["Co", 0.0, 2.972, 12.397]], "their_moments_muB": [1.77, 1.64, 1.63, 1.63, 1.64, 1.77]}, "run_times": ["PBEsol relaxation of a bulk crystal, in VASP, 2 runs (2 atoms): 19 to 57 s each on 16 vCPUs (AMD EPYC).", "PBEsol bands of a bulk crystal, in VASP (2 atoms): 169 s on 16 vCPUs (AMD EPYC).", "r²SCAN relaxation of a bulk crystal, in VASP, 2 runs (2 atoms): 47 to 175 s each on 16 vCPUs (AMD EPYC).", "r²SCAN bands of a bulk crystal, in VASP (2 atoms): 511 s on 16 vCPUs (AMD EPYC).", "RPBE relaxation of a bulk crystal, in VASP, 2 runs (2 atoms): 31 to 58 s each on 16 vCPUs (AMD EPYC).", "RPBE bands of a bulk crystal, in VASP (2 atoms): 154 s on 16 vCPUs (AMD EPYC).", "PBEsol relaxation of a film, in VASP, 3 runs (6 atoms): 129 to 268 s each on 16 vCPUs (AMD EPYC).", "PBEsol single point of a film, in VASP, 3 runs (6 atoms): 133 to 175 s each on 16 vCPUs (AMD EPYC, Intel Xeon).", "PBEsol bands of a film, in VASP (6 atoms): 2,372 s on 16 vCPUs (Intel Xeon).", "PBEsol single point of a bulk crystal, in VASP (2 atoms): 218 s on 16 vCPUs (Intel Xeon).", "r²SCAN bands of a film, in VASP (6 atoms): 6,210 s on 16 vCPUs (Intel Xeon).", "r²SCAN single point of a film, in VASP (6 atoms): 779 s on 16 vCPUs (AMD EPYC).", "r²SCAN single point of a bulk crystal, in VASP (2 atoms): 397 s on 16 vCPUs (AMD EPYC).", "RPBE bands of a film, in VASP (6 atoms): 2,597 s on 16 vCPUs (Intel Xeon).", "RPBE single point of a film, in VASP (6 atoms): 276 s on 16 vCPUs (AMD EPYC).", "RPBE single point of a bulk crystal, in VASP (2 atoms): 263 s on 16 vCPUs (Intel Xeon)."]}